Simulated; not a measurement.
{"formula": "Sr4Ag3Ga", "space_group": "Pmm2", "property": "optical response and colour of a metal", "method": {"name": "r²SCAN", "program": "dft", "known_error": "In our tests on 21 metals, its reflectance near 633 nm missed the measured one by 4 percentage points in the median, but by 19 to 28 in copper, TiN and AuAl₂, and in an earlier test by 38 in VN."}, "notes": ["The spectrum is that of independent particles, without local fields or spin–orbit coupling. The free electrons' damping isn't calculated, but taken as 0.1 eV. The transitions between bands are smeared by 0.1 eV, and their lifetimes, which would smooth peaks and dips, are left out.", "A reflectance is a flat surface's at normal incidence, and the colour is that of its mirror reflection in daylight. They and ε are means over polarisations. The film is free-standing and has that mean ε, and the sunlight is AM1.5G. The sphere is far smaller than the wavelength, and a value for a range is a mean over photon energy. The dip is the lowest clear local minimum from 390 to 750 nm, and its place is only rough.", "r²SCAN puts the filled d bands of Ag too high, so any transitions from them begin too low, in a true metal by some tenths of an eV.", "The lowest plasmon is taken as the first energy at which ε₁ rises through zero with an ε₂ under 2, or under 5 if that zero is sharp. The strongest peak of energy loss can lie far higher. Over 8 eV ε₁ often grazes zero, so the plasmon can be many eV wide, and another zero could have counted. Its energy hasn't been tested against measurement."], "values": {"unscreened_plasma_energy_of_free_electrons_eV": 3.09, "least_unscreened_plasma_energy_over_polarisations_eV": 2.36, "polarisation_of_plasmon_and_onset": "along b", "lowest_plasmon_eV": 8.07, "interband_onset_eV": null, "reflectance_percent": {"450 nm": 49, "550 nm": 59, "633 nm": 60, "650 nm": 60}, "permittivity_at_633_nm": {"ε1": -6.7, "ε2": 9.3}, "dip_in_reflectance": {"wavelength_nm": 430, "reflectance_percent": 45}, "interband_ε2": {"0.5 eV": 82, "0.75 eV": 44, "1 eV": 26, "1.25 eV": 19, "1.5 eV": 14, "2 eV": 9.0, "3 eV": 5.4, "5 eV": 3.0}, "plasmonic_quality_−ε1/ε2_at_633_nm": 0.72, "colour_CIELAB": {"L*": 81, "a*": -3, "b*": 9, "C*": 9}, "sunlight_absorbed_by_an_opaque_piece_percent": 36, "daylight_through_a_10_nm_film_percent": 46, "width_of_hyperbolic_range_eV": 0.0, "absorption_of_a_small_sphere_in_water_um2_per_um3": {"400 to 700 nm": 41, "700 to 1350 nm": 6.8}, "mean_interband_ε2_from_800_to_2500_nm": 32}, "structure": {"cell": {"a": 4.458, "b": 4.785, "c": 11.817}, "sites": [["Sr", "1a", 0, 0, 0], ["Sr", "1b", 0, 0.5, 0.2785], ["Sr", "1c", 0.5, 0, 0.4979], ["Sr", "1d", 0.5, 0.5, 0.7831], ["Ag", "1a", 0, 0, 0.7065], ["Ag", "1b", 0, 0.5, 0.5719], ["Ag", "1c", 0.5, 0, 0.1975], ["Ga", "1d", 0.5, 0.5, 0.0759]], "relaxed_in": "r²SCAN", "starting_structure": "a calculated one from the Alexandria database"}, "ground_state": {"method": "r²SCAN", "program": "dft", "energy_above_hull_meV_per_atom": 30, "magnetic_order": "none"}, "notes_on_the_results": {"notes": ["The free electrons' plasma energy is 3.09 eV (3.3 along a, 3.5 along b and 2.4 along c). The plasmon is given for light polarised along b, where the crystal conducts best. That polarisation's ε₁ first rises through zero at 4.29 eV, but with an ε₂ of 2.5 that is too damped to count as a plasmon. With such a loss a zero counts only if its width is under a fifth of its energy, and this one's width is 1.49 eV. The lowest zero that is sharp, or has little loss, is the plasmon at 8.07 eV. By axis, the lowest plasmons are: none under 8 eV (a zero at 4.18 eV is too damped) along a, none under 8 eV (a zero at 4.29 eV is too damped) along b and 4.58 eV (a zero at 0.21 eV is too damped) along c.", "Up to 8 eV, the mean ε₂ of the transitions between bands has a local peak of 3.3 at 5.3 eV. For light polarised along b, the ε₂ of the transitions between bands is already over 1 at 0.3 eV, the lowest energy that is looked at, so no onset is given. A clear window, in which it stays under 1 just above the plasmon, is looked for only where the plasmon lies under 5 eV.", "At 633 nm, by axis, ε is −4.3 + 7.4i along a, −8.0 + 9.2i along b and −7.8 + 11i along c. Depending on the polarisation, it reflects 53% along a, 64% along b and 62% along c, a contrast of 11 points.", "Between 0.5 and 5 eV, a small sphere of it in water absorbs with its most prominent peak at 3.68 eV, where its cross-section for each volume is 114 μm² per μm³ and ε is −2.8 + 2.6i for the polarisation that absorbs most. The sphere's plasmon needs ε₁ near −3.5 and a small ε₂.", "From 5.05 eV to 6.33 eV, ε₁ is negative for one polarisation and positive for another, and that is the widest of several such stretches. But to count as hyperbolic it has to be larger in size than ε₂ in both, and no such range is 0.05 eV wide. Within that stretch it comes nearest at 5.36 eV, where ε is 0.65 + 3.2i along a, −0.64 + 3.2i along b and 0.45 + 3.6i along c."]}, "run_times": {"this_property": ["r²SCAN single point with independent-particle optics (8 atoms, 240 k-points, 120-point k-mesh for the optics, 145 bands, k·p interpolation between the k-points): 2.0 min on 4 vCPUs (AMD EPYC)."]}}